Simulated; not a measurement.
{"series": "insertion in a surface bond, as the site's atoms change (reaction: SiCl₂(g) + Cl* → SiCl₃*; crystal: Si; face: (001)-2×1; cover of the other sites: Cl)", "what_changes": "the site's atoms", "about": "These values are gathered from the members' own records, and the series may have further members that aren't given here. A pair of members is compared in the methods that have both. The methods disagree on it if two put it in opposite orders, each by more than any stated margin, and it's otherwise too close to tell if one is within that margin. Signs are counted likewise. A percentage is null where the mean size is within the margin. Agreement between methods doesn't show that they're right.", "quantities": [{"quantity": "the barrier from the lowest earlier minimum on the surface to the saddle, in eV", "methods_and_checks": ["Plane-wave PAW DFT on slabs in the DFT code, with no zero-point terms. A learned potential proposed the structures, r²SCAN+rVV10 converged them, and any other method is a single point on those. This sort of step hasn't been checked against measurements. Where 17 of our saddles' energies from the gas were set against experiments, mostly for small molecules on silicon and metals, r²SCAN+rVV10 was off by 0.38 eV on average (70% of their mean size), and too low in 16. On the same structures the error was 0.30 eV (55%) in rev-vdW-DF2, 0.28 eV (51%) in RPBE. RPBE has no dispersion term, so can put a state that dispersion binds, as it does a large adsorbed molecule, far too high. The methods' agreement is therefore also counted without it. A value “on a cluster” is a hybrid's on the slab, corrected to the named method on a cluster that is cut from it, and so isn't independent of that hybrid's."], "members": [{"member": "at a surface Ge atom next to Ge", "r²SCAN+rVV10": 0.19, "CCSD(T) on a cluster": 0.39, "HSE06-D3(BJ)": 0.2, "rev-vdW-DF2": 0.22, "RPBE": 0.64, "ωB97M-V": 0.38}, {"member": "at a surface Ge atom next to Si", "r²SCAN+rVV10": 0.2, "CCSD(T) on a cluster": 0.4, "HSE06-D3(BJ)": 0.22, "rev-vdW-DF2": 0.24, "RPBE": 0.66, "ωB97M-V": 0.39}, {"member": "at a surface Si atom", "r²SCAN+rVV10": 0.31, "CCSD(T) on a cluster": 0.54, "HSE06-D3(BJ)": 0.33, "rev-vdW-DF2": 0.37, "RPBE": 0.85, "ωB97M-V": 0.53}], "agreement": {"margin": 0.03, "all methods but CCSD(T) on a cluster and RPBE": {"on_each_member's_sign": {"agree": 3, "disagree": 0}, "on_each_pair's_order": {"agree": 2, "disagree": 0, "too_close_to_tell": 1}}, "all methods": {"on_each_member's_sign": {"agree": 3, "disagree": 0}, "on_each_pair's_order": {"agree": 2, "disagree": 0, "too_close_to_tell": 1}}, "HSE06-D3(BJ) against r²SCAN+rVV10": {"on_each_member's_sign": {"agree": 3, "disagree": 0}, "on_each_pair's_order": {"agree": 2, "disagree": 0, "too_close_to_tell": 1}, "mean_difference": 0.0167, "mean_absolute_difference_as_percent_of_the_mean_size": 7.1, "mean_absolute_difference_in_changes_between_members_as_percent_of_their_mean_size": 8.3}, "rev-vdW-DF2 against r²SCAN+rVV10": {"on_each_member's_sign": {"agree": 3, "disagree": 0}, "on_each_pair's_order": {"agree": 2, "disagree": 0, "too_close_to_tell": 1}, "mean_difference": 0.0433, "mean_absolute_difference_as_percent_of_the_mean_size": 18.6, "mean_absolute_difference_in_changes_between_members_as_percent_of_their_mean_size": 25.0}, "ωB97M-V against r²SCAN+rVV10": {"on_each_member's_sign": {"agree": 3, "disagree": 0}, "on_each_pair's_order": {"agree": 2, "disagree": 0, "too_close_to_tell": 1}, "mean_difference": 0.2, "mean_absolute_difference_as_percent_of_the_mean_size": 85.7, "mean_absolute_difference_in_changes_between_members_as_percent_of_their_mean_size": 25.0}, "CCSD(T) on a cluster against r²SCAN+rVV10": {"on_each_member's_sign": {"agree": 3, "disagree": 0}, "on_each_pair's_order": {"agree": 2, "disagree": 0, "too_close_to_tell": 1}, "mean_difference": 0.21, "mean_absolute_difference_as_percent_of_the_mean_size": 90.0, "mean_absolute_difference_in_changes_between_members_as_percent_of_their_mean_size": 25.0}, "RPBE against r²SCAN+rVV10": {"on_each_member's_sign": {"agree": 3, "disagree": 0}, "on_each_pair's_order": {"agree": 2, "disagree": 0, "too_close_to_tell": 1}, "mean_difference": 0.483, "mean_absolute_difference_as_percent_of_the_mean_size": 207.1, "mean_absolute_difference_in_changes_between_members_as_percent_of_their_mean_size": 75.0}}}, {"quantity": "the largest rise on the whole way from the reactants to the products, any desorption included, in eV", "methods_and_checks": ["Plane-wave PAW DFT on slabs in the DFT code, with no zero-point terms. A learned potential proposed the structures, r²SCAN+rVV10 converged them, and any other method is a single point on those. This sort of step hasn't been checked against measurements. Where 17 of our saddles' energies from the gas were set against experiments, mostly for small molecules on silicon and metals, r²SCAN+rVV10 was off by 0.38 eV on average (70% of their mean size), and too low in 16. On the same structures the error was 0.30 eV (55%) in rev-vdW-DF2, 0.28 eV (51%) in RPBE. RPBE has no dispersion term, so can put a state that dispersion binds, as it does a large adsorbed molecule, far too high. The methods' agreement is therefore also counted without it. A value “on a cluster” is a hybrid's on the slab, corrected to the named method on a cluster that is cut from it, and so isn't independent of that hybrid's."], "members": [{"member": "at a surface Ge atom next to Ge", "r²SCAN+rVV10": 0.19, "CCSD(T) on a cluster": 0.39, "HSE06-D3(BJ)": 0.2, "rev-vdW-DF2": 0.22, "RPBE": 0.79, "ωB97M-V": 0.38}, {"member": "at a surface Ge atom next to Si", "r²SCAN+rVV10": 0.2, "CCSD(T) on a cluster": 0.4, "HSE06-D3(BJ)": 0.22, "rev-vdW-DF2": 0.24, "RPBE": 0.8, "ωB97M-V": 0.39}, {"member": "at a surface Si atom", "r²SCAN+rVV10": 0.31, "CCSD(T) on a cluster": 0.54, "HSE06-D3(BJ)": 0.33, "rev-vdW-DF2": 0.37, "RPBE": 1.0, "ωB97M-V": 0.53}], "agreement": {"margin": 0.03, "all methods but CCSD(T) on a cluster and RPBE": {"on_each_member's_sign": {"agree": 3, "disagree": 0}, "on_each_pair's_order": {"agree": 2, "disagree": 0, "too_close_to_tell": 1}}, "all methods": {"on_each_member's_sign": {"agree": 3, "disagree": 0}, "on_each_pair's_order": {"agree": 2, "disagree": 0, "too_close_to_tell": 1}}, "HSE06-D3(BJ) against r²SCAN+rVV10": {"on_each_member's_sign": {"agree": 3, "disagree": 0}, "on_each_pair's_order": {"agree": 2, "disagree": 0, "too_close_to_tell": 1}, "mean_difference": 0.0167, "mean_absolute_difference_as_percent_of_the_mean_size": 7.1, "mean_absolute_difference_in_changes_between_members_as_percent_of_their_mean_size": 8.3}, "rev-vdW-DF2 against r²SCAN+rVV10": {"on_each_member's_sign": {"agree": 3, "disagree": 0}, "on_each_pair's_order": {"agree": 2, "disagree": 0, "too_close_to_tell": 1}, "mean_difference": 0.0433, "mean_absolute_difference_as_percent_of_the_mean_size": 18.6, "mean_absolute_difference_in_changes_between_members_as_percent_of_their_mean_size": 25.0}, "ωB97M-V against r²SCAN+rVV10": {"on_each_member's_sign": {"agree": 3, "disagree": 0}, "on_each_pair's_order": {"agree": 2, "disagree": 0, "too_close_to_tell": 1}, "mean_difference": 0.2, "mean_absolute_difference_as_percent_of_the_mean_size": 85.7, "mean_absolute_difference_in_changes_between_members_as_percent_of_their_mean_size": 25.0}, "CCSD(T) on a cluster against r²SCAN+rVV10": {"on_each_member's_sign": {"agree": 3, "disagree": 0}, "on_each_pair's_order": {"agree": 2, "disagree": 0, "too_close_to_tell": 1}, "mean_difference": 0.21, "mean_absolute_difference_as_percent_of_the_mean_size": 90.0, "mean_absolute_difference_in_changes_between_members_as_percent_of_their_mean_size": 25.0}, "RPBE against r²SCAN+rVV10": {"on_each_member's_sign": {"agree": 3, "disagree": 0}, "on_each_pair's_order": {"agree": 2, "disagree": 0, "too_close_to_tell": 1}, "mean_difference": 0.63, "mean_absolute_difference_as_percent_of_the_mean_size": 270.0, "mean_absolute_difference_in_changes_between_members_as_percent_of_their_mean_size": 75.0}}}, {"quantity": "the saddle's energy from the gas, in eV", "methods_and_checks": ["Plane-wave PAW DFT on slabs in the DFT code, with no zero-point terms. A learned potential proposed the structures, r²SCAN+rVV10 converged them, and any other method is a single point on those. This sort of step hasn't been checked against measurements. Where 17 of our saddles' energies from the gas were set against experiments, mostly for small molecules on silicon and metals, r²SCAN+rVV10 was off by 0.38 eV on average (70% of their mean size), and too low in 16. On the same structures the error was 0.30 eV (55%) in rev-vdW-DF2, 0.28 eV (51%) in RPBE. RPBE has no dispersion term, so can put a state that dispersion binds, as it does a large adsorbed molecule, far too high. The methods' agreement is therefore also counted without it. A value “on a cluster” is a hybrid's on the slab, corrected to the named method on a cluster that is cut from it, and so isn't independent of that hybrid's."], "members": [{"member": "at a surface Ge atom next to Ge", "r²SCAN+rVV10": -0.13, "CCSD(T) on a cluster": 0.08, "HSE06-D3(BJ)": -0.21, "rev-vdW-DF2": -0.07, "RPBE": 0.79, "ωB97M-V": 0.04}, {"member": "at a surface Ge atom next to Si", "r²SCAN+rVV10": -0.12, "CCSD(T) on a cluster": 0.09, "HSE06-D3(BJ)": -0.19, "rev-vdW-DF2": -0.05, "RPBE": 0.8, "ωB97M-V": 0.05}, {"member": "at a surface Si atom", "r²SCAN+rVV10": 0.03, "CCSD(T) on a cluster": 0.25, "HSE06-D3(BJ)": -0.04, "rev-vdW-DF2": 0.11, "RPBE": 1.0, "ωB97M-V": 0.21}], "agreement": {"margin": 0.03, "all methods but CCSD(T) on a cluster and RPBE": {"on_each_member's_sign": {"agree": 0, "disagree": 3}, "on_each_pair's_order": {"agree": 2, "disagree": 0, "too_close_to_tell": 1}}, "all methods": {"on_each_member's_sign": {"agree": 0, "disagree": 3}, "on_each_pair's_order": {"agree": 2, "disagree": 0, "too_close_to_tell": 1}}, "HSE06-D3(BJ) against r²SCAN+rVV10": {"on_each_member's_sign": {"agree": 2, "disagree": 0, "too_close_to_tell": 1}, "on_each_pair's_order": {"agree": 2, "disagree": 0, "too_close_to_tell": 1}, "mean_difference": -0.0733, "mean_absolute_difference_as_percent_of_the_mean_size": 78.6, "mean_absolute_difference_in_changes_between_members_as_percent_of_their_mean_size": 6.2}, "rev-vdW-DF2 against r²SCAN+rVV10": {"on_each_member's_sign": {"agree": 2, "disagree": 0, "too_close_to_tell": 1}, "on_each_pair's_order": {"agree": 2, "disagree": 0, "too_close_to_tell": 1}, "mean_difference": 0.07, "mean_absolute_difference_as_percent_of_the_mean_size": 75.0, "mean_absolute_difference_in_changes_between_members_as_percent_of_their_mean_size": 12.5}, "ωB97M-V against r²SCAN+rVV10": {"on_each_member's_sign": {"agree": 0, "disagree": 2, "too_close_to_tell": 1}, "on_each_pair's_order": {"agree": 2, "disagree": 0, "too_close_to_tell": 1}, "mean_difference": 0.173, "mean_absolute_difference_as_percent_of_the_mean_size": 185.7, "mean_absolute_difference_in_changes_between_members_as_percent_of_their_mean_size": 6.3}, "CCSD(T) on a cluster against r²SCAN+rVV10": {"on_each_member's_sign": {"agree": 0, "disagree": 2, "too_close_to_tell": 1}, "on_each_pair's_order": {"agree": 2, "disagree": 0, "too_close_to_tell": 1}, "mean_difference": 0.213, "mean_absolute_difference_as_percent_of_the_mean_size": 228.6, "mean_absolute_difference_in_changes_between_members_as_percent_of_their_mean_size": 6.3}, "RPBE against r²SCAN+rVV10": {"on_each_member's_sign": {"agree": 0, "disagree": 2, "too_close_to_tell": 1}, "on_each_pair's_order": {"agree": 2, "disagree": 0, "too_close_to_tell": 1}, "mean_difference": 0.937, "mean_absolute_difference_as_percent_of_the_mean_size": 1003.6, "mean_absolute_difference_in_changes_between_members_as_percent_of_their_mean_size": 31.2}}}, {"quantity": "the adsorption energy, in eV", "methods_and_checks": ["Plane-wave PAW DFT on slabs in the DFT code, with no zero-point terms. A learned potential proposed the structures, r²SCAN+rVV10 converged them, and any other method is a single point on those. This sort of step hasn't been checked against measurements. Where 17 of our saddles' energies from the gas were set against experiments, mostly for small molecules on silicon and metals, r²SCAN+rVV10 was off by 0.38 eV on average (70% of their mean size), and too low in 16. On the same structures the error was 0.30 eV (55%) in rev-vdW-DF2, 0.28 eV (51%) in RPBE. RPBE has no dispersion term, so can put a state that dispersion binds, as it does a large adsorbed molecule, far too high. The methods' agreement is therefore also counted without it. A value “on a cluster” is a hybrid's on the slab, corrected to the named method on a cluster that is cut from it, and so isn't independent of that hybrid's."], "members": [{"member": "at a surface Ge atom next to Ge", "r²SCAN+rVV10": -0.32, "CCSD(T) on a cluster": -0.31, "HSE06-D3(BJ)": -0.41, "rev-vdW-DF2": -0.29, "RPBE": 0.15, "ωB97M-V": -0.34}, {"member": "at a surface Ge atom next to Si", "r²SCAN+rVV10": -0.32, "CCSD(T) on a cluster": -0.31, "HSE06-D3(BJ)": -0.42, "rev-vdW-DF2": -0.3, "RPBE": 0.15, "ωB97M-V": -0.34}, {"member": "at a surface Si atom", "r²SCAN+rVV10": -0.28, "CCSD(T) on a cluster": -0.29, "HSE06-D3(BJ)": -0.37, "rev-vdW-DF2": -0.26, "RPBE": 0.15, "ωB97M-V": -0.31}], "agreement": {"margin": 0.03, "all methods but CCSD(T) on a cluster and RPBE": {"on_each_member's_sign": {"agree": 3, "disagree": 0}, "on_each_pair's_order": {"agree": 0, "disagree": 0, "too_close_to_tell": 3}}, "all methods": {"on_each_member's_sign": {"agree": 0, "disagree": 3}, "on_each_pair's_order": {"agree": 0, "disagree": 0, "too_close_to_tell": 3}}, "HSE06-D3(BJ) against r²SCAN+rVV10": {"on_each_member's_sign": {"agree": 3, "disagree": 0}, "on_each_pair's_order": {"agree": 2, "disagree": 0, "too_close_to_tell": 1}, "mean_difference": -0.0933, "mean_absolute_difference_as_percent_of_the_mean_size": 30.4, "mean_absolute_difference_in_changes_between_members_as_percent_of_their_mean_size": null}, "rev-vdW-DF2 against r²SCAN+rVV10": {"on_each_member's_sign": {"agree": 3, "disagree": 0}, "on_each_pair's_order": {"agree": 1, "disagree": 0, "too_close_to_tell": 2}, "mean_difference": 0.0233, "mean_absolute_difference_as_percent_of_the_mean_size": 7.6, "mean_absolute_difference_in_changes_between_members_as_percent_of_their_mean_size": null}, "ωB97M-V against r²SCAN+rVV10": {"on_each_member's_sign": {"agree": 3, "disagree": 0}, "on_each_pair's_order": {"agree": 0, "disagree": 0, "too_close_to_tell": 3}, "mean_difference": -0.0233, "mean_absolute_difference_as_percent_of_the_mean_size": 7.6, "mean_absolute_difference_in_changes_between_members_as_percent_of_their_mean_size": null}, "CCSD(T) on a cluster against r²SCAN+rVV10": {"on_each_member's_sign": {"agree": 3, "disagree": 0}, "on_each_pair's_order": {"agree": 0, "disagree": 0, "too_close_to_tell": 3}, "mean_difference": 0.00333, "mean_absolute_difference_as_percent_of_the_mean_size": 3.3, "mean_absolute_difference_in_changes_between_members_as_percent_of_their_mean_size": null}, "RPBE against r²SCAN+rVV10": {"on_each_member's_sign": {"agree": 0, "disagree": 3}, "on_each_pair's_order": {"agree": 0, "disagree": 0, "too_close_to_tell": 3}, "mean_difference": 0.457, "mean_absolute_difference_as_percent_of_the_mean_size": 148.9, "mean_absolute_difference_in_changes_between_members_as_percent_of_their_mean_size": null}}}, {"quantity": "the reaction energy, in eV", "methods_and_checks": ["Plane-wave PAW DFT on slabs in the DFT code, with no zero-point terms. A learned potential proposed the structures, r²SCAN+rVV10 converged them, and any other method is a single point on those. This sort of step hasn't been checked against measurements. Where 17 of our saddles' energies from the gas were set against experiments, mostly for small molecules on silicon and metals, r²SCAN+rVV10 was off by 0.38 eV on average (70% of their mean size), and too low in 16. On the same structures the error was 0.30 eV (55%) in rev-vdW-DF2, 0.28 eV (51%) in RPBE. RPBE has no dispersion term, so can put a state that dispersion binds, as it does a large adsorbed molecule, far too high. The methods' agreement is therefore also counted without it. A value “on a cluster” is a hybrid's on the slab, corrected to the named method on a cluster that is cut from it, and so isn't independent of that hybrid's."], "members": [{"member": "at a surface Ge atom next to Ge", "r²SCAN+rVV10": -2.05, "CCSD(T) on a cluster": -2.04, "HSE06-D3(BJ)": -2.11, "rev-vdW-DF2": -1.66, "RPBE": -0.64, "ωB97M-V": -1.92}, {"member": "at a surface Ge atom next to Si", "r²SCAN+rVV10": -2.05, "CCSD(T) on a cluster": -2.03, "HSE06-D3(BJ)": -2.1, "rev-vdW-DF2": -1.66, "RPBE": -0.64, "ωB97M-V": -1.91}, {"member": "at a surface Si atom", "r²SCAN+rVV10": -1.67, "CCSD(T) on a cluster": -1.63, "HSE06-D3(BJ)": -1.75, "rev-vdW-DF2": -1.31, "RPBE": -0.27, "ωB97M-V": -1.5}], "agreement": {"margin": 0.03, "all methods but CCSD(T) on a cluster and RPBE": {"on_each_member's_sign": {"agree": 3, "disagree": 0}, "on_each_pair's_order": {"agree": 2, "disagree": 0, "too_close_to_tell": 1}}, "all methods": {"on_each_member's_sign": {"agree": 3, "disagree": 0}, "on_each_pair's_order": {"agree": 2, "disagree": 0, "too_close_to_tell": 1}}, "HSE06-D3(BJ) against r²SCAN+rVV10": {"on_each_member's_sign": {"agree": 3, "disagree": 0}, "on_each_pair's_order": {"agree": 2, "disagree": 0, "too_close_to_tell": 1}, "mean_difference": -0.0633, "mean_absolute_difference_as_percent_of_the_mean_size": 3.3, "mean_absolute_difference_in_changes_between_members_as_percent_of_their_mean_size": 7.9}, "rev-vdW-DF2 against r²SCAN+rVV10": {"on_each_member's_sign": {"agree": 3, "disagree": 0}, "on_each_pair's_order": {"agree": 2, "disagree": 0, "too_close_to_tell": 1}, "mean_difference": 0.38, "mean_absolute_difference_as_percent_of_the_mean_size": 19.8, "mean_absolute_difference_in_changes_between_members_as_percent_of_their_mean_size": 7.9}, "ωB97M-V against r²SCAN+rVV10": {"on_each_member's_sign": {"agree": 3, "disagree": 0}, "on_each_pair's_order": {"agree": 2, "disagree": 0, "too_close_to_tell": 1}, "mean_difference": 0.147, "mean_absolute_difference_as_percent_of_the_mean_size": 7.6, "mean_absolute_difference_in_changes_between_members_as_percent_of_their_mean_size": 10.5}, "CCSD(T) on a cluster against r²SCAN+rVV10": {"on_each_member's_sign": {"agree": 3, "disagree": 0}, "on_each_pair's_order": {"agree": 2, "disagree": 0, "too_close_to_tell": 1}, "mean_difference": 0.0233, "mean_absolute_difference_as_percent_of_the_mean_size": 1.2, "mean_absolute_difference_in_changes_between_members_as_percent_of_their_mean_size": 7.9}, "RPBE against r²SCAN+rVV10": {"on_each_member's_sign": {"agree": 3, "disagree": 0}, "on_each_pair's_order": {"agree": 2, "disagree": 0, "too_close_to_tell": 1}, "mean_difference": 1.41, "mean_absolute_difference_as_percent_of_the_mean_size": 73.1, "mean_absolute_difference_in_changes_between_members_as_percent_of_their_mean_size": 2.6}}}]}